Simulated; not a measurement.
{"material": "amorphous SiO₂/largely crystalline HfO₂ with an oxide layer of 75% Ag and 25% C", "family": "dipole layers between amorphous silica and largely crystalline hafnia", "design": {"dopant": "C", "codopant": "Ag", "share": 75}, "added_cations_1e14_per_cm2": {"Ag": 5.44, "C": 1.81}, "method": "Learned potentials made this structure. NEP89 quenched the two films, and PET-MAD relaxed them, and then, with every mass set to 25 u, melted the middle of the stack at 5000 K, held it at 3200 K for 4.5 ps, cooled it to 1400 K in 9 ps and then to 100 K, and relaxed it. r²SCAN at 500 eV (PAW, Γ point, dipole correction) then relaxed it for up to 12 steps, towards 0.12 eV/Å. Atoms tagged 0 stayed where the potentials put them, and those tagged 2 moved as one body. The undoped stacks' and crystalline oxides' values were calculated beforehand in the DFT code, with the same PAW files. A threshold shift is the vacuum step of a blank, which is the same stack with a layer of HfO₂, less this stack's. In trials with C alone, no chain of bonds joined the silica to the hafnia in 12 of 16 cells. The shift of such a cell is that of two separate faces with the oxide between them, and not of a bonded gate stack. About half of the carbon was free CO₂.", "check_against_measurements": "This method missed its check: for six elements, differences between mean shifts were 0.32 V off, where 0.25 was allowed and predicting no change gives 0.44. That supports a large change's direction, and not its size. The other quantities are unchecked. No measured shift was compared for Ag. No measured shift was compared for C.", "limits": "There is no silicon channel, gate metal or fixed charge, and the layer was put at the interface by hand. The potentials have no explicit long-range electrostatics. PET-MAD's energies favour large dipoles more than r²SCAN's do, so it probably exaggerates differences between layers. The slab's free faces can set its gap. The melt's height is fixed by an assumed volume for each oxide, which the added thickness mostly repeats.", "note": "This is one small glass. Its step scatters from glass to glass by 0.6 to 1.2 V, depending on the layer, so only the mean of many is a prediction. A state's shares are as the DFT code divides it among the atoms, and another division would give other shares.", "zero_of_the_shifts": "The blank only adds HfO₂ to HfO₂, which should shift nothing, yet its vacuum step lies 0.26 ± 0.05 V from that of the stack with no layer, for an unknown cause. So the zero of these shifts is unsure by about that much, and those from the blank were mostly more negative than the measured ones.", "threshold_shift_of_all_cells_V": {"mean": -0.906, "standard_error": 0.093, "cells": 125, "mean_from_the_stack_with_no_layer": -0.631}, "r2SCAN": {"vacuum_step_hafnia_less_silica_eV": -1.051, "slab_gap_eV": 2.444, "highest_filled_state_shares": {"O": 0.4, "Si": 0.01, "Hf": 0.02, "Ag": 0.57, "C": 0.0}, "lowest_empty_state_shares": {"O": 0.46, "Si": 0.02, "Hf": 0.06, "Ag": 0.45, "C": 0.01}, "threshold_shift_V": -0.314, "largest_force_left_eV_per_angstrom": 0.205, "dopants": {"Ag": {"effective_coordination_number": 3.33, "oxygen_bond_angstrom": 2.32, "share_of_its_oxygens_on_Si": 0.27, "share_of_its_oxygens_on_Hf": 0.6}, "C": {"effective_coordination_number": 2.43, "oxygen_bond_angstrom": 1.221, "share_of_its_oxygens_on_Si": 0.0, "share_of_its_oxygens_on_Hf": 0.4}}, "Si_O_Si_bridges": 47, "oxygens_on_one_Si": 2, "O_O_bonds": 0}, "structure_from_the_learned_potentials": {"cell_angstrom": [10.5, 10.5, 29.0], "elements": "O O O O O Si Si O Si Si Si Si O O O O O O Si O O O Si O Si Si O Si Si O O O O O O Si O O O O Si O O O O Si Si Si O O O Si Si Si O O O O O O O Si O O O Si O O Si Si O O Hf O O O Hf Hf O O O O Hf O O Hf O O Hf O Hf O O O Hf O O O O O Hf Hf O O O O O O O Hf O O O O O O O Hf Hf Hf Hf O O O O O Hf O O Hf Hf O O Hf Hf O O Hf Hf O Hf Hf O O O Ag O C O Ag O Ag Ag C O Ag Ag O O", "tags": "000111011101001011000011101100111010001100010100101011000010011110001111122112112121112111222211122221122222211211121122211122222212112112111221111111111111111", "positions_angstrom": [[0.65, 7.372, 8.663], [7.923, 1.244, 8.892], [8.606, 9.774, 5.879], [2.311, 3.418, 12.785], [2.945, 9.746, 10.682], [7.914, 6.605, 10.05], [7.054, 9.508, 6.321], [6.775, 6.612, 11.209], [8.19, 2.814, 9.259], [5.207, 6.376, 11.544], [3.577, 5.791, 7.254], [3.823, 8.896, 11.728], [9.646, 9.429, 8.186], [1.666, 3.479, 5.327], [8.893, 7.88, 10.15], [0.365, 2.667, 7.425], [0.108, 4.629, 12.314], [2.818, 3.296, 10.208], [6.63, 6.561, 7.057], [2.725, 1.775, 6.948], [2.504, 6.864, 6.654], [7.392, 6.573, 8.501], [2.69, 2.391, 11.55], [1.515, 1.281, 11.385], [6.837, 3.148, 11.919], [6.426, 0.661, 8.629], [5.574, 0.509, 9.978], [9.403, 4.146, 11.349], [10.016, 9.482, 6.618], [9.395, 3.806, 5.554], [9.557, 2.994, 10.176], [8.884, 5.381, 10.46], [5.038, 9.841, 12.277], [0.58, 0.2, 6.435], [6.648, 1.521, 12.18], [1.262, 1.297, 7.438], [8.175, 3.65, 7.867], [7.003, 2.709, 5.628], [6.968, 3.294, 10.268], [4.697, 5.148, 10.608], [0.353, 3.848, 6.278], [1.536, 0.612, 8.867], [5.041, 6.431, 7.345], [4.084, 1.691, 11.858], [3.737, 4.37, 6.508], [3.366, 7.019, 13.88], [5.783, 1.675, 5.937], [3.136, 2.977, 5.943], [8.361, 3.534, 12.447], [4.432, 2.27, 5.21], [6.878, 9.298, 19.532], [7.929, 3.869, 6.28], [3.187, 4.88, 10.132], [1.571, 0.015, 10.354], [6.676, 9.743, 7.894], [6.801, 7.912, 6.152], [5.627, 1.62, 7.571], [6.175, 0.134, 5.495], [4.695, 6.414, 13.116], [0.434, 5.36, 6.895], [0.163, 8.031, 6.202], [10.164, 8.481, 9.382], [0.397, 9.418, 10.497], [4.449, 7.674, 10.901], [2.97, 8.351, 13.009], [0.928, 6.899, 7.108], [2.892, 5.455, 8.685], [7.207, 5.324, 6.17], [5.367, 0.75, 11.563], [1.672, 4.929, 12.551], [2.213, 5.622, 11.202], [2.125, 5.888, 13.778], [10.292, 2.456, 18.148], [1.532, 0.109, 21.777], [10.276, 8.214, 23.787], [6.76, 6.632, 20.107], [6.696, 7.667, 18.303], [3.279, 1.525, 22.261], [6.646, 2.111, 16.308], [1.611, 1.41, 18.315], [6.781, 0.156, 23.732], [10.209, 2.064, 16.206], [10.277, 6.774, 22.264], [8.033, 8.959, 17.117], [3.167, 4.031, 19.595], [8.43, 5.316, 19.615], [5.028, 7.888, 21.974], [3.344, 6.477, 20.234], [1.756, 10.212, 19.357], [5.159, 3.734, 18.15], [5.029, 9.362, 23.362], [8.54, 5.36, 21.778], [3.279, 0.156, 23.734], [8.526, 7.886, 21.976], [3.456, 2.509, 18.262], [5.157, 1.096, 18.124], [3.159, 2.892, 16.396], [6.775, 8.214, 23.79], [5.028, 2.64, 21.97], [6.78, 5.405, 23.733], [5.029, 4.111, 23.361], [1.641, 5.495, 19.584], [0.767, 4.089, 18.451], [10.282, 5.405, 23.737], [3.279, 5.407, 23.735], [3.28, 8.216, 23.788], [8.54, 0.108, 21.778], [1.531, 5.359, 21.778], [10.281, 0.154, 23.735], [6.652, 0.192, 16.805], [8.136, 0.918, 18.027], [8.529, 2.637, 21.975], [2.054, 6.606, 17.909], [9.994, 1.476, 20.026], [2.015, 9.397, 17.444], [1.528, 7.887, 21.977], [10.369, 9.401, 19.382], [3.454, 8.006, 17.408], [3.277, 6.776, 22.263], [6.776, 6.776, 22.264], [1.529, 9.361, 23.363], [4.99, 6.611, 18.112], [6.737, 4.137, 20.003], [8.35, 9.713, 12.183], [5.034, 0.113, 21.777], [10.281, 2.964, 23.785], [8.529, 9.36, 23.363], [6.777, 2.966, 23.786], [1.532, 2.637, 21.973], [1.531, 4.11, 23.362], [8.702, 10.407, 19.723], [3.281, 2.965, 23.787], [3.541, 9.094, 19.388], [4.924, 5.197, 19.649], [6.778, 1.527, 22.262], [10.258, 6.23, 20.106], [8.607, 3.625, 18.424], [8.532, 4.111, 23.362], [5.052, 10.361, 19.744], [6.756, 1.337, 20.172], [6.805, 2.669, 18.585], [10.28, 1.524, 22.261], [5.03, 5.361, 21.776], [8.212, 6.438, 17.985], [5.777, 3.993, 12.718], [1.491, 2.603, 14.976], [9.7, 0.706, 13.334], [9.018, 10.452, 12.759], [3.512, 7.35, 15.449], [8.518, 2.548, 14.828], [3.399, 1.137, 20.085], [2.67, 4.997, 16.336], [5.762, 3.225, 14.704], [8.508, 9.121, 15.876], [9.587, 8.64, 15.529], [0.619, 0.01, 16.112], [10.398, 7.493, 17.619], [7.748, 9.914, 15.172], [5.373, 9.076, 17.239]]}, "structure_after_r2SCAN": {"cell_angstrom": [10.5, 10.5, 29.0], "elements": "O O O O O Si Si O Si Si Si Si O O O O O O Si O O O Si O Si Si O Si Si O O O O O O Si O O O O Si O O O O Si Si Si O O O Si Si Si O O O O O O O Si O O O Si O O Si Si O O Hf O O O Hf Hf O O O O Hf O O Hf O O Hf O Hf O O O Hf O O O O O Hf Hf O O O O O O O Hf O O O O O O O Hf Hf Hf Hf O O O O O Hf O O Hf Hf O O Hf Hf O O Hf Hf O Hf Hf O O O Ag O C O Ag O Ag Ag C O Ag Ag O O", "tags": "000111011101001011000011101100111010001100010100101011000010011110001111122112112121112111222211122221122222211211121122211122222212112112111221111111111111111", "positions_angstrom": [[0.65, 7.372, 8.663], [7.923, 1.244, 8.892], [8.606, 9.774, 5.879], [2.33, 3.399, 12.707], [2.972, 9.723, 10.582], [7.94, 6.576, 10.032], [7.054, 9.508, 6.321], [6.808, 6.582, 11.186], [8.19, 2.807, 9.249], [5.232, 6.346, 11.451], [3.577, 5.791, 7.254], [3.838, 8.855, 11.621], [9.646, 9.429, 8.186], [1.666, 3.479, 5.327], [8.937, 7.825, 10.143], [0.365, 2.667, 7.425], [0.112, 4.594, 12.27], [2.854, 3.244, 10.144], [6.63, 6.561, 7.057], [2.725, 1.775, 6.948], [2.504, 6.864, 6.654], [7.392, 6.573, 8.501], [2.71, 2.361, 11.496], [1.538, 1.246, 11.379], [6.822, 3.144, 11.894], [6.426, 0.661, 8.629], [5.573, 0.502, 9.971], [9.408, 4.114, 11.312], [10.016, 9.482, 6.618], [9.395, 3.806, 5.554], [9.566, 2.96, 10.149], [8.892, 5.334, 10.409], [5.017, 9.806, 12.246], [0.58, 0.2, 6.435], [6.626, 1.524, 12.188], [1.262, 1.297, 7.438], [8.175, 3.65, 7.867], [7.003, 2.709, 5.628], [6.965, 3.277, 10.245], [4.733, 5.118, 10.513], [0.353, 3.848, 6.278], [1.536, 0.612, 8.867], [5.041, 6.431, 7.345], [4.09, 1.663, 11.848], [3.737, 4.37, 6.508], [3.364, 6.988, 13.749], [5.783, 1.675, 5.937], [3.136, 2.977, 5.943], [8.358, 3.51, 12.403], [4.432, 2.27, 5.21], [6.961, 8.778, 19.05], [7.929, 3.869, 6.28], [3.214, 4.831, 10.097], [1.583, -0.009, 10.337], [6.676, 9.743, 7.894], [6.801, 7.912, 6.152], [5.627, 1.62, 7.571], [6.175, 0.134, 5.495], [4.683, 6.383, 12.992], [0.434, 5.36, 6.895], [0.163, 8.031, 6.202], [10.172, 8.476, 9.376], [0.405, 9.404, 10.493], [4.505, 7.659, 10.786], [2.927, 8.286, 12.847], [0.928, 6.899, 7.108], [2.892, 5.455, 8.685], [7.207, 5.324, 6.17], [5.373, 0.724, 11.557], [1.671, 4.892, 12.491], [2.236, 5.575, 11.153], [2.115, 5.86, 13.71], [10.342, 1.957, 17.51], [1.568, -0.336, 21.106], [10.312, 7.769, 23.116], [6.805, 6.155, 19.456], [6.748, 7.254, 17.695], [3.315, 1.081, 21.589], [6.67, 1.74, 15.722], [1.679, 0.945, 17.615], [6.817, -0.289, 23.061], [10.144, 1.393, 15.639], [10.313, 6.329, 21.592], [7.813, 8.455, 16.24], [3.24, 3.602, 19.048], [8.466, 4.861, 18.95], [5.064, 7.444, 21.302], [3.356, 6.122, 19.456], [1.661, 9.852, 18.834], [5.166, 3.333, 17.504], [5.065, 8.917, 22.691], [8.576, 4.915, 21.107], [3.314, -0.288, 23.062], [8.561, 7.441, 21.305], [3.456, 2.089, 17.693], [5.128, 0.759, 17.473], [3.302, 2.409, 15.729], [6.811, 7.77, 23.119], [5.064, 2.195, 21.299], [6.816, 4.96, 23.061], [5.065, 3.667, 22.69], [1.662, 4.99, 18.934], [0.919, 3.541, 17.769], [10.317, 4.96, 23.066], [3.315, 4.962, 23.064], [3.315, 7.771, 23.117], [8.576, -0.336, 21.107], [1.567, 4.914, 21.107], [10.317, -0.291, 23.064], [6.558, -0.179, 16.105], [8.059, 0.36, 17.357], [8.565, 2.192, 21.304], [1.949, 6.074, 17.238], [10.128, 0.954, 19.348], [1.884, 8.843, 17.061], [1.564, 7.442, 21.306], [10.306, 8.897, 18.825], [3.383, 7.499, 17.28], [3.313, 6.332, 21.591], [6.812, 6.331, 21.592], [1.565, 8.917, 22.692], [5.09, 6.163, 17.472], [6.78, 3.681, 19.327], [8.055, 9.801, 11.558], [5.069, -0.332, 21.106], [10.317, 2.52, 23.114], [8.565, 8.916, 22.691], [6.813, 2.521, 23.115], [1.568, 2.192, 21.302], [1.567, 3.666, 22.691], [8.661, 9.927, 19.085], [3.317, 2.52, 23.116], [3.442, 8.749, 19.005], [5.0, 4.753, 18.987], [6.814, 1.082, 21.591], [10.298, 5.727, 19.438], [8.683, 3.14, 17.804], [8.568, 3.666, 22.691], [5.091, 9.925, 19.029], [6.78, 0.886, 19.493], [6.822, 2.23, 17.887], [10.316, 1.079, 21.59], [5.066, 4.917, 21.105], [8.275, 6.016, 17.35], [5.79, 4.026, 12.664], [1.455, 1.974, 14.633], [9.609, 0.457, 12.84], [8.826, 10.366, 12.208], [3.624, 7.341, 15.264], [8.448, 2.332, 14.467], [3.444, 0.772, 19.437], [2.649, 4.508, 15.781], [4.946, 3.216, 14.472], [8.281, 8.703, 15.004], [9.342, 8.237, 14.598], [0.528, -0.719, 15.571], [10.306, 7.218, 16.937], [7.513, 9.559, 14.384], [5.328, 8.8, 17.08]]}, "run_times": ["melt and quench of 2 cells with the learned potential PET-MAD, 64 runs (159 atoms): 2,135 to 7,452 s each on 4 vCPUs (AMD EPYC, Intel Xeon).", "r²SCAN relaxation, 126 runs (159 atoms): 114 to 886 s each on 16 vCPUs (AMD EPYC, Intel Xeon).", "HSE06 single point, 4 runs (159 atoms): 567 to 666 s each on 16 vCPUs (AMD EPYC, Intel Xeon)."]}